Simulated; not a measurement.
{"formula": "CrNi14Ir", "space_group": "Amm2", "property": "plasma frequency and Fermi velocity", "method": {"name": "r²SCAN", "program": "The DFT code and BoltzTraP2 26.3.1", "known_error": "In our tests on 28 metals, its plasma frequencies missed the measured ones by 13% in the median and were mostly too high, most of all in the magnets Fe and FeSn, at 1.7 and 2.6 times the measured."}, "notes": ["BoltzTraP2 interpolated the bands from 3645 irreducible k-points. The sums over the Fermi surface are at 300 K, without spin–orbit coupling. The plasma frequency is Drude's, unscreened. All electrons are taken to have one mean free path λ, which isn't calculated. Correlations that make electrons heavier are left out.", "These are the figures of the magnetic order that is given, and can change much with that order.", "The remaining notes are on the crystal's structure and ground state.", "r²SCAN puts the magnetic metals Cr, Fe and Co too low in energy beside many of their compounds, so one that has been made can seem unstable, most of all where that element is among its competing phases.", "r²SCAN can give a metal moments that are too large, or that the real one lacks, and can choose the wrong order."], "caution": "The crystal's structure or ground state is in some doubt; see the notes after the results.", "structure": {"cell": {"a": 8.169, "b": 4.963, "c": 8.666}, "sites": [["Cr", "2a", 0, 0, 0], ["Ni", "2b", 0.5, 0, 0.1651], ["Ni", "2b", 0.5, 0, 0.6648], ["Ni", "4c", 0.254, 0, 0.8311], ["Ni", "4c", 0.253, 0, 0.3296], ["Ni", "4d", 0, 0.251, 0.248], ["Ni", "4e", 0.5, 0.2514, 0.9141], ["Ni", "8f", 0.2555, 0.2479, 0.0813], ["Ir", "2a", 0, 0, 0.4974]], "relaxed_in": "r²SCAN", "starting_structure": "a calculated one from the Alexandria database"}, "values": {"plasma_frequency_eV": 4.12, "rms_fermi_velocity_1e5_m_per_s": 2.55, "resistivity_times_mean_free_path_1e-16_ohm_m2": 9.3, "lowest_plasma_frequency_eV": 3.56, "highest_plasma_frequency_eV": 4.73, "resistivity_times_mean_free_path_along_best_axis_1e-16_ohm_m2": 7.76, "resistivity_times_mean_free_path_along_worst_axis_1e-16_ohm_m2": 11.8, "spin_polarisation_of_current_percent": 36}, "ground_state": {"method": "r²SCAN", "program": "dft", "energy_above_hull_meV_per_atom": 57, "magnetic_order": "ferromagnetic", "kind_of_order_is_decided_in_this_method": false}, "notes_on_the_results": {"notes": ["The plasma frequency is 4.73 eV along b, 4.00 along c and 3.56 along a, with a root mean square of 4.12.", "The resistivity times λ is 7.76 × 10⁻¹⁶ Ω m² along b, 9.20 along c and 11.8 along a, with a harmonic mean of 9.30.", "The mean plasma frequency is 3.40 eV for the majority spin and 2.34 eV for the minority spin, which add in squares. In these sums the two spins have 0.24 and 0.86 states per eV and atom, with root-mean-square velocities of 4.52 and 1.64 × 10⁵ m/s. With one relaxation time, the current's spin polarisation is 36%, in favour of the majority spin.", "The remaining notes are on the crystal's structure and ground state.", "The magnetic order is undecided, since the lowest states are too close to rank with confidence."]}, "run_times": {"this_property": ["r²SCAN single point with band energies, 34 runs (16 atoms, 1,296 k-points, spin-polarised): from 91 s to 7.2 min (both of those: bands at 160 k-points) on 16 vCPUs, summing to 2.4 h.", "BoltzTraP2, band interpolation and Boltzmann transport, 4 runs (16 atoms, 37 bands): from 11 s (90 irreducible k-points) to 21 s (1,379 irreducible k-points) on 4 vCPUs, summing to 61 s.", "BoltzTraP2, band interpolation and Boltzmann transport (16 atoms, 37 bands, 3,645 irreducible k-points): 66 s on 32 vCPUs (Intel Xeon).", "Together these used 40 vCPU-hours."]}}